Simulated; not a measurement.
{"formula": "K4Cu3CdF12", "space_group": "Im-3m", "property": "magnetic ground state among collinear orders", "method": {"name": "r²SCAN", "program": "dft", "known_error": "On oxides and halides that come out as metals without a U in our tests, it told rightly whether a magnet has a net moment or is an antiferromagnet in 25 of 44, and gave moments to 32 of 38 that have no magnetic order. Its competing phases and elements may have used any of our builds. Put on one zero, their energies agreed within 0.13 meV per atom in nine of ten, but about one magnetic run in fifty ended in another state."}, "notes": ["The moments are spins alone, and a site's is that within a sphere whose radius is about 0.4 of its atom's shortest bond.", "A label such as F1 counts that element's sites, in the structure's order.", "Without a U, r²SCAN can turn an insulating oxide or halide with moments into a metal.", "r²SCAN can give a metal moments that are too large, or that the real one lacks, and can choose the wrong order."], "caution": "Some of these results are doubtful; see the notes after them.", "structure": {"cell": {"a": 8.21}, "sites": [["K", "8c", 0.25, 0.25, 0.25], ["Cu", "6b", 0, 0.5, 0.5], ["Cd", "2a", 0, 0, 0], ["F", "12d", 0.25, 0, 0.5], ["F", "12e", 0.2653, 0, 0]], "relaxed_in": "r²SCAN", "starting_structure": "a calculated one from the Alexandria database"}, "values": {"magnetic_order": "ferromagnetic", "kind_of_order_is_decided_in_this_method": true, "net_moment_μB_per_formula_unit": 3.0, "magnetisation_T": 0.13, "site_moments_μB": {"Cu": 0.77, "F1": 0.07, "F2": 0.05}, "spin_polarisation_at_fermi_level_percent": -100, "whole_band_gap_of_the_insulating_spin_eV": 3.28, "list_of_orders": [{"order": "parallel spins", "energy_meV_per_magnetic_atom": 0}, {"order": "spins opposed in 1/6 of the Cu–Cu pairs at 4.10 Å and 1/3 at 5.81 Å", "energy_meV_per_magnetic_atom": 6.2}, {"order": "spins opposed in 1/3 of the Cu–Cu pairs at 4.10 Å and half at 5.81 Å", "energy_meV_per_magnetic_atom": 15.9}, {"order": "spins opposed in 1/3 of the Cu–Cu pairs at 4.10 Å and 2/3 at 5.81 Å", "energy_meV_per_magnetic_atom": 35}, {"order": "spins opposed in all of the Cu–Cu pairs at 4.10 Å and none at 5.81 Å", "energy_meV_per_magnetic_atom": 68}]}, "ground_state": {"method": "r²SCAN", "program": "dft", "energy_above_hull_meV_per_atom": 32}, "notes_on_the_results": {"notes": ["By their coarse meshes of k-points, the list's energies can be several meV off.", "The polarisation is averaged over about 0.1 eV, and is negative since it favours the minority spin.", "The pairs that F bridges at over 140° are Cu–F–Cu at 4.10 Å (180°).", "This is the lowest state found from seven collinear starts. The list's distances and energies, per Cu, are from rougher runs with fewer k-points, on the structure relaxed from parallel spins. With the full k-points, and relaxed only where that promised a gain, the best other state of short period (spins opposed in 1/3 of the pairs at 4.10 Å and half at 5.81 Å) lies 21 meV per Cu higher. An order that turns over less often, as with two layers up and two down, or unevenly, as with one spin in four, lies closer to parallel spins, at +10.5 meV per Cu with the full k-points, but isn't counted as the best other state. The list leaves out further states, from +46 up.", "The Cu ions lie on a symmetry axis and, by a rough count from the net moment, may have their d level partly filled, and no run started from a Jahn–Teller distortion that alternates from ion to ion. So r²SCAN could have missed a gap that needs such a distortion, or an order of the orbitals or charges.", "It is a half-metal, with its gap in the majority spin."]}}